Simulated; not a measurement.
{"formula": "AgCu3Co4O12", "space_group": "Im-3", "property": "plasma frequency and Fermi velocity", "method": {"name": "r²SCAN+U (U = 3 eV on Cu and 2.3 eV on Co)", "program": "The DFT code and BoltzTraP2 26.3.1", "known_error": "In our tests on 28 metals, its plasma frequencies missed the measured ones by 13% in the median and were mostly too high, most of all in the magnets Fe and FeSn, at 1.7 and 2.6 times the measured."}, "notes": ["BoltzTraP2 interpolated the bands from 216 irreducible k-points. The sums over the Fermi surface are at 300 K, without spin–orbit coupling, averaged over magnetic domains. The plasma frequency is Drude's, unscreened. All electrons are taken to have one mean free path λ, which isn't calculated. Correlations that make electrons heavier are left out.", "These figures depend on the U, and this method can leave a real Mott insulator metallic.", "These are the figures of the magnetic order that is given, and can change much with that order.", "The remaining notes are on the crystal's structure and ground state.", "r²SCAN+U can choose the wrong magnetic order, or give one to a crystal that really has none."], "caution": "The crystal's structure or ground state is in some doubt; see the notes after the results.", "values": {"plasma_frequency_eV": 1.58, "rms_fermi_velocity_1e5_m_per_s": 1.25, "resistivity_times_mean_free_path_1e-16_ohm_m2": 26.0, "spin_polarisation_of_current_percent": -99}, "structure": {"cell": {"a": 7.095}, "sites": [["Ag", "2a", 0, 0, 0], ["Cu", "6b", 0, 0.5, 0.5], ["Co", "8c", 0.25, 0.25, 0.25], ["O", "24g", 0, 0.1774, 0.3114]], "relaxed_in": "r²SCAN+U (U = 3 eV on Cu and 2.3 eV on Co)", "starting_structure": "a calculated one from the Alexandria database"}, "ground_state": {"method": "r²SCAN+U", "program": "dft", "energy_above_hull_meV_per_atom": 134, "magnetic_order": "ferromagnetic"}, "notes_on_the_results": {"notes": ["The mean plasma frequency is 0.12 eV for the majority spin and 1.57 eV for the minority spin, which add in squares. In these sums the two spins have 0.01 and 0.54 states per eV and atom, with root-mean-square velocities of 0.88 and 1.25 × 10⁵ m/s. With one relaxation time, the current's spin polarisation is 99%, in favour of the minority spin.", "The remaining notes are on the crystal's structure and ground state.", "In its magnetic order, a distortion strains the crystal by up to 0.2% and shifts atoms by up to 0.01 Å, which is averaged out in the structure that is given.", "The crystal comes out as a metal with its U, which suits insulators: a U favours moments, and an order of charges or orbitals that would open a gap can be missed."]}, "run_times": {"this_property": ["r²SCAN+U single point with band energies, 3 runs (20 atoms, 500 k-points, spin-polarised): from 54 s (bands at 89 k-points) to 1.8 min (bands at 320 k-points) on 16 vCPUs (Intel Xeon), summing to 4.0 min.", "BoltzTraP2, band interpolation and Boltzmann transport, 2 runs (20 atoms, 12 bands): 3 s (89 irreducible k-points) and 3 s (216 irreducible k-points) on 4 vCPUs (AMD EPYC).", "Together these used 65 vCPU-minutes."]}}